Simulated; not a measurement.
{"formula": "Sr3Au4Zn4", "space_group": "Immm", "property": "Mössbauer parameters", "of": {"nucleus": "197Au"}, "method": {"name": "r²SCAN", "program": "dft", "known_error": "Those of linear gold(I) were 11 to 38% too small, and those of square-planar gold(III) up to 1.9 mm/s off, most of all where the measured one is near zero."}, "notes": ["Spin–orbit coupling is left out, which can move the gradients at and beside Au. In our tests it moved some heavy elements' by next to nothing, and Bi's in Bi₂Se₃ by over half.", "The line was fitted to shifts from −1.47 to +2.45 mm/s, so one outside that range may be further off."], "caution": "Some of these results are doubtful; see the notes after them.", "structure": {"cell": {"a": 4.263, "b": 4.475, "c": 26.964}, "sites": [["Sr", "2a", 0, 0, 0], ["Sr", "4j", 0.5, 0, 0.3515], ["Au", "4i", 0, 0, 0.4476], ["Au", "4j", 0.5, 0, 0.1952], ["Zn", "4i", 0, 0, 0.2511], ["Zn", "4j", 0.5, 0, 0.0994]], "relaxed_in": "r²SCAN", "starting_structure": "a calculated one from the Open Quantum Materials Database"}, "values": {"sites": {"Au1": {"isomer_shift_mm_per_s": null, "quadrupole_splitting_mm_per_s": 2.76, "Vzz_1e21_V_per_m2": 26.0, "asymmetry": 0.1, "Vzz_axis": "along a"}, "Au2": {"isomer_shift_mm_per_s": null, "quadrupole_splitting_mm_per_s": -1.02, "Vzz_1e21_V_per_m2": -9.27, "asymmetry": 0.48, "Vzz_axis": "along c (towards a neighbouring Zn)"}}}, "ground_state": {"method": "r²SCAN", "program": "dft", "energy_above_hull_meV_per_atom": 0, "magnetic_order": "none"}, "notes_on_the_results": {"notes": ["The parameters are for atoms at rest. Velocities are for the γ ray of 77.3 keV. The splitting has the sign of eQVzz, for the ground level's tabulated quadrupole moment Q of +547 mb (Stone, IAEA, INDC(NDS)-0833, 2021). A site's number counts its element's sites in the structure's order.", "At Au1 the isomer shift comes out as +5.64 mm/s.", "At Au2 the isomer shift comes out as +5.53 mm/s.", "At Au2, a coarser mesh of k-points changes the quadrupole splitting by 0.09 mm/s.", "By Löwdin's projections in the DFT code, Au1's d orbitals hold 9.74 electrons, and dxy + dx²−y² − (dxz + dyz)/2 − dz² is −0.01, with z along the axis of Vzz; Au2's d orbitals hold 9.74 electrons, and dxy + dx²−y² − (dxz + dyz)/2 − dz² is 0.00, with z along the axis of Vzz. These counts move charge from anions to cations, so they compare only between sites with like neighbours, and to about 0.03 electron. A positive imbalance makes Vzz more positive, but uneven p orbitals, which aren't counted, often outweigh it.", "The isomer shift is against a source in Pt, from the density at the nucleus by a straight line that is fitted to the measured shifts of 12 sites. It misses those by nearly a fifth of their range, so the shift isn't given as a value."]}, "run_times": {"this_property": ["r²SCAN single point with electric field gradients (11 atoms, 768 k-points): 3.0 min on 4 vCPUs (Intel Xeon).", "r²SCAN single point with electric field gradients on a coarser k-mesh as a check (11 atoms, 400 k-points): 57 s on 4 vCPUs (Intel Xeon).", "r²SCAN single point (11 atoms, 400 k-points): 18 s on 16 vCPUs (AMD EPYC).", "Together these used 20 vCPU-minutes."]}}